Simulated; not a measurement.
{"material": "amorphous Ge₂₉Sb₂₇Te₂₄Se₂₀", "family": "selector and phase-change alloys", "design": {"base": "Ge", "second": "Te", "second_percent": 24, "third": "Sb", "third_percent": 27, "fourth": "Se", "fourth_percent": 20}, "nominal_atomic_percent": {"Ge": 29.0, "Sb": 27.0, "Se": 20.0, "Te": 24.0}, "method": "One cell of this glass, which learned potentials quenched from the melt and DFT then relaxed. One cell's values scatter about the glass's. The melts were cooled under a load, which was chosen to bring six trial glasses near their measured densities. So fast a quench leaves more disorder than a real glass has, and the composition may really crystallise or unmix. The cells were relaxed in r²SCAN+rVV10 at one k-point, without spin, first by VASP and then more tightly by our DFT code, which moved this cell's atoms by up to 0.10 Å. The density, the neighbours, the spectrum and HSE06's levels are our DFT code's, of the cells as it left them. The moduli, the formation energy and any dielectric constant are VASP's, of the cells as VASP had left them. A cell counts as relaxed if no force is over 0.15 eV/Å. A learned potential proposes how the ions follow a strain or a field, and directions in which it slides are pinned. That can leave one cell's modulus a fifth too high. The moduli are Voigt's averages, an upper bound. Neighbours are counted within 0.4 Å of the sum of their covalent radii but not across four-membered rings, and their means are over the atoms. The mean bond length averages each kind of bond's median. The formation energy is from the elements' crystals and molecules, whose runs had their own cutoff and k-meshes, with no correction. The electrons' responses are plain r²SCAN's. The spectrum is our DFT code's, of independent electrons on a 2×2×2 mesh, with the empty bands raised by HSE06's shift. Tauc's line is fitted where α is 100,000 to 400,000 per cm. The index is at 1550 nm, from that spectrum alone. The index leaves out the defects' absorption, below the Tauc gap or under 0.25 eV in r²SCAN. A nearly gapless cell's index can be a fifth from the others'. In plain r²SCAN this cell's gap is 0.30 eV at Γ, but it has none on the spectrum's mesh, so a gap at Γ overstates its band gap.", "check_against_measurements": {"summary": "Against measurements on chalcogenide films and glasses, this method's mean error, and its root-mean-square error in a change, were: density 3% low and 4% (32 cases, and 1 with no value); Young's modulus 14% low and 20% (32 cases); index 7% high and 11% (18 cases); dielectric constant κ 4% high and 24% (8 cases, and 2 with no value); Tauc gap 22% low and 29% (27 cases). Over amorphous materials of all sorts, they were 1% high and 2% for 50 bond lengths, and 1% high and 13% for 53 coordination numbers. Between like materials the Tauc gap did no better than predicting no change. There were too few cases to judge dielectric constant κ. No formation energy or thermal conductivity was compared. The check didn't have our DFT code's relaxation, spectra and levels, so the errors with those are untested.", "properties": {"density": {"bar": "met", "least_change_taken_as_resolved": "10%"}, "Young's modulus": {"bar": "missed, with an error in a change of 20%, against a bar of 13% and 44% for predicting no change", "least_change_taken_as_resolved": "22%"}, "refractive index": {"bar": "missed, with an error in a change of 11%, against a bar of 3.5% and 22% for predicting no change", "least_change_taken_as_resolved": "13%"}, "mean bond length": {"bar": "missed, with an error in a change of 2.7% among films, against a bar of 2% and 22% for predicting no change", "least_change_taken_as_resolved": "4%"}, "mean coordination number": {"bar": "missed, with an error in a change of 13% (15% among films), against a bar of 10% and 69% for predicting no change", "least_change_taken_as_resolved": "17%"}}, "failed": {"Tauc gap, between like materials": "an error in a change of 29%, against a bar of 9% and 24% for predicting no change"}}, "atoms_in_the_cell": {"Ge": 28, "Sb": 26, "Se": 19, "Te": 23}, "density_g_per_cm3": 5.421, "youngs_modulus_gpa": null, "mean_coordination": 2.979, "mean_bond_length_angstrom": 2.667, "formation_energy_ev_per_atom": -0.013, "refractive_index": 4.398, "tauc_gap_ev": 0.494, "bulk_modulus_gpa": null, "shear_modulus_gpa": null, "hse06_gap_between_levels_at_gamma_ev": 0.424, "failures": ["It gave no response to a field. As VASP had left it, its gap in r²SCAN is under 0.25 eV, which is too narrow for a finite field."], "structure_from_the_learned_potential": {"cubic_cell_side_angstrom": 14.278, "positions_angstrom": {"Ge": [[8.686, 9.607, 4.759], [13.595, 1.268, 1.17], [13.715, 0.984, 11.668], [8.986, 6.71, 14.076], [5.629, 1.911, 4.596], [2.174, 8.838, 5.755], [5.092, 6.323, 4.902], [7.296, 6.965, 10.54], [3.693, 11.223, 10.667], [8.955, 5.656, 6.787], [2.837, 7.734, 11.852], [6.484, 5.542, 6.817], [6.796, 13.39, 10.422], [1.029, 6.026, 4.47], [3.912, 9.19, 13.821], [5.813, 13.851, 2.335], [3.318, 3.805, 6.903], [10.884, 12.192, 7.712], [0.397, 7.235, 14.258], [11.112, 10.009, 4.512], [9.431, 8.168, 10.326], [10.862, 4.556, 11.131], [12.214, 2.904, 8.08], [7.058, 3.871, 1.86], [0.881, 3.092, 1.825], [8.343, 7.626, 3.348], [3.136, 4.779, 4.675], [8.674, 1.884, 8.929]], "Sb": [[1.988, 3.872, 13.812], [13.414, 4.55, 3.282], [13.715, 4.507, 12.513], [14.248, 9.916, 2.944], [4.184, 14.222, 8.091], [2.301, 12.85, 2.13], [6.694, 3.056, 10.306], [0.374, 11.284, 8.267], [5.104, 7.082, 8.629], [4.898, 13.631, 4.86], [7.592, 13.73, 12.989], [10.481, 7.669, 7.856], [11.959, 13.477, 10.64], [11.035, 10.585, 12.988], [5.824, 2.997, 7.104], [3.361, 2.627, 2.964], [6.713, 11.427, 1.648], [2.248, 0.522, 4.566], [14.266, 13.09, 0.289], [2.432, 5.725, 8.494], [0.404, 7.122, 6.827], [1.922, 1.63, 7.262], [6.45, 6.527, 13.052], [12.422, 13.912, 4.389], [3.944, 0.504, 0.744], [8.148, 2.304, 12.759]], "Se": [[8.054, 13.9, 8.43], [8.582, 5.007, 9.883], [6.166, 9.09, 12.884], [9.527, 5.814, 4.354], [9.379, 8.496, 1.382], [2.024, 8.062, 3.419], [3.546, 11.48, 12.984], [2.455, 6.199, 0.63], [12.231, 10.446, 6.543], [12.473, 2.175, 13.439], [0.43, 7.199, 11.859], [1.344, 0.234, 12.869], [7.59, 11.568, 4.087], [0.232, 9.557, 0.37], [5.998, 3.056, 14.041], [5.837, 11.314, 9.653], [10.607, 1.93, 10.346], [12.825, 5.924, 0.537], [4.949, 0.694, 10.541]], "Te": [[13.218, 13.787, 7.981], [4.114, 10.505, 2.225], [13.798, 2.973, 5.667], [2.095, 13.093, 9.732], [8.177, 9.52, 7.246], [9.282, 10.715, 10.829], [12.382, 7.929, 3.668], [0.451, 2.806, 10.142], [4.039, 5.447, 11.192], [1.841, 11.444, 5.844], [13.435, 11.168, 11.525], [10.38, 13.4, 13.471], [10.958, 7.313, 12.304], [9.601, 4.437, 0.909], [9.635, 3.037, 6.673], [11.658, 11.731, 2.585], [9.996, 13.753, 5.709], [4.773, 8.717, 6.035], [11.42, 1.509, 2.58], [2.617, 9.145, 9.549], [5.937, 7.104, 2.537], [7.715, 1.337, 2.986], [12.292, 5.48, 8.993]]}}, "structure_relaxed_by_dft": {"cubic_cell_side_angstrom": 14.344, "positions_angstrom": {"Ge": [[8.648, 9.58, 4.81], [13.719, 1.409, 1.227], [13.711, 0.958, 11.745], [9.07, 6.76, 14.162], [5.793, 1.994, 4.517], [2.139, 8.915, 5.774], [5.148, 6.349, 5.052], [7.313, 7.037, 10.577], [3.786, 11.306, 10.698], [8.967, 5.681, 6.855], [3.011, 7.509, 12.131], [6.483, 5.539, 6.985], [6.73, 13.505, 10.403], [1.052, 6.039, 4.467], [4.14, 9.561, 13.7], [5.828, 13.865, 2.335], [3.292, 3.777, 6.928], [10.846, 12.207, 7.642], [0.429, 7.264, 14.324], [11.049, 10.011, 4.418], [9.494, 8.176, 10.397], [10.855, 4.588, 11.411], [12.254, 2.911, 8.238], [7.233, 3.801, 1.896], [0.958, 3.123, 2.014], [8.361, 7.589, 3.4], [3.183, 4.837, 4.742], [8.737, 1.884, 8.965]], "Sb": [[1.981, 3.835, 13.999], [13.448, 4.654, 3.282], [13.84, 4.479, 12.578], [14.245, 9.88, 2.962], [4.101, 14.304, 8.019], [2.335, 13.039, 2.119], [6.739, 3.022, 10.372], [0.412, 11.353, 8.308], [4.959, 6.973, 8.787], [4.92, 13.835, 4.882], [7.43, 13.635, 13.008], [10.566, 7.604, 7.948], [11.956, 13.493, 10.692], [10.994, 10.707, 13.059], [5.861, 2.963, 7.091], [3.769, 3.006, 2.827], [6.865, 11.421, 1.704], [2.42, 0.861, 4.258], [14.327, 13.29, 0.392], [2.274, 5.706, 8.519], [0.405, 7.118, 6.8], [1.794, 1.607, 7.084], [6.565, 6.825, 13.141], [12.309, 13.714, 4.299], [4.015, 0.482, 0.65], [8.081, 2.149, 12.874]], "Se": [[8.056, 13.974, 8.448], [8.583, 4.979, 10.16], [6.435, 9.418, 12.978], [9.588, 5.811, 4.445], [9.395, 8.516, 1.448], [1.982, 8.197, 3.405], [3.722, 11.844, 13.003], [2.548, 6.243, 0.524], [12.302, 10.667, 6.295], [12.514, 2.228, 13.52], [0.527, 7.192, 11.933], [1.3, 0.213, 12.915], [7.303, 11.426, 4.253], [0.279, 9.581, 0.389], [6.061, 3.166, 14.135], [5.875, 11.409, 9.598], [10.693, 1.898, 10.322], [12.944, 5.926, 0.543], [4.864, 0.718, 10.501]], "Te": [[13.233, 13.771, 8.073], [4.254, 10.402, 1.94], [13.934, 3.471, 5.867], [2.124, 13.138, 9.743], [8.201, 9.405, 7.296], [9.333, 10.744, 10.835], [12.374, 7.918, 3.652], [0.393, 2.714, 10.123], [4.243, 5.211, 11.116], [1.953, 11.55, 5.943], [13.427, 11.206, 11.641], [10.256, 13.493, 13.464], [11.026, 7.321, 12.38], [9.708, 4.445, 0.813], [9.632, 3.058, 6.716], [11.421, 11.709, 2.452], [9.919, 13.826, 5.702], [4.711, 8.751, 6.102], [11.585, 1.557, 2.729], [2.675, 9.132, 9.877], [6.009, 6.877, 2.596], [7.846, 1.211, 2.911], [12.26, 5.455, 9.244]]}}, "structure_as_vasp_had_left_it": {"cubic_cell_side_angstrom": 14.353, "positions_angstrom": {"Ge": [[8.684, 9.615, 4.797], [13.729, 1.392, 1.212], [13.72, 0.949, 11.744], [9.043, 6.766, 14.162], [5.775, 1.984, 4.564], [2.167, 8.923, 5.748], [5.145, 6.382, 5.066], [7.305, 7.03, 10.589], [3.803, 11.307, 10.724], [8.969, 5.684, 6.85], [3.02, 7.469, 12.146], [6.485, 5.551, 6.99], [6.743, 13.501, 10.401], [1.043, 6.044, 4.483], [4.071, 9.568, 13.753], [5.842, 13.899, 2.351], [3.276, 3.81, 6.949], [10.871, 12.229, 7.68], [0.425, 7.259, 14.309], [11.094, 10.032, 4.435], [9.483, 8.185, 10.388], [10.868, 4.581, 11.396], [12.263, 2.9, 8.226], [7.209, 3.818, 1.904], [0.949, 3.116, 2.008], [8.37, 7.62, 3.394], [3.183, 4.855, 4.753], [8.744, 1.881, 8.964]], "Sb": [[1.977, 3.815, 13.991], [13.449, 4.664, 3.273], [13.835, 4.476, 12.572], [14.288, 9.895, 2.951], [4.102, 14.34, 8.033], [2.339, 13.044, 2.125], [6.736, 3.006, 10.385], [0.434, 11.333, 8.304], [4.962, 6.962, 8.822], [4.931, 13.816, 4.909], [7.446, 13.608, 13.01], [10.564, 7.619, 7.936], [11.966, 13.489, 10.679], [11.022, 10.7, 13.073], [5.845, 2.975, 7.13], [3.749, 2.98, 2.852], [6.868, 11.454, 1.688], [2.415, 0.836, 4.301], [14.341, 13.276, 0.367], [2.243, 5.744, 8.53], [0.396, 7.182, 6.801], [1.779, 1.637, 7.119], [6.528, 6.82, 13.147], [12.359, 13.777, 4.32], [4.027, 0.514, 0.662], [8.093, 2.125, 12.895]], "Se": [[8.06, 13.981, 8.435], [8.572, 4.976, 10.15], [6.386, 9.409, 13.038], [9.584, 5.825, 4.436], [9.404, 8.525, 1.431], [2.005, 8.179, 3.384], [3.759, 11.881, 13.025], [2.544, 6.226, 0.506], [12.296, 10.626, 6.369], [12.515, 2.218, 13.521], [0.521, 7.171, 11.915], [1.309, 0.216, 12.911], [7.388, 11.493, 4.226], [0.281, 9.58, 0.368], [6.053, 3.12, 14.156], [5.88, 11.409, 9.589], [10.709, 1.882, 10.315], [12.941, 5.929, 0.532], [4.876, 0.709, 10.527]], "Te": [[13.279, 13.778, 8.076], [4.24, 10.478, 1.997], [13.924, 3.416, 5.831], [2.136, 13.135, 9.752], [8.216, 9.439, 7.284], [9.31, 10.745, 10.877], [12.399, 7.937, 3.634], [0.385, 2.72, 10.122], [4.239, 5.136, 11.078], [1.949, 11.556, 5.922], [13.441, 11.188, 11.613], [10.281, 13.49, 13.47], [11.009, 7.313, 12.376], [9.687, 4.446, 0.804], [9.637, 3.058, 6.705], [11.502, 11.739, 2.477], [9.958, 13.843, 5.723], [4.735, 8.785, 6.129], [11.579, 1.557, 2.701], [2.685, 9.14, 9.888], [5.995, 6.944, 2.611], [7.85, 1.249, 2.952], [12.268, 5.459, 9.223]]}}, "notes_on_the_results": {"why_null": "Values of youngs_modulus_gpa, bulk_modulus_gpa and shear_modulus_gpa that aren't known to be sound are left out."}, "run_times": ["melt and quench on a learned NEP in LAMMPS, and an anneal on PET-MAD-S 1.6, 6 runs (96 to 104 atoms): 970 to 1,505 s each on 4 vCPUs (AMD EPYC).", "r²SCAN+rVV10 relaxation in our DFT code, 6 runs (96 to 104 atoms): 66 to 120 s each on 8 vCPUs (AMD EPYC).", "r²SCAN optical spectrum and HSE06 levels in our DFT code, 6 runs (96 to 104 atoms): 121 to 299 s each on 16 vCPUs (AMD EPYC, Intel Xeon)."]}